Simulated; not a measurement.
{"formula": "RbBiGeS4", "space_group": "P2_1/c", "property": "relaxed structure and ground state", "method": {"name": "LDA", "program": "dft", "in_general": "The crystal is relaxed with density functional theory in a plane-wave PAW code, using LDA, the local density approximation, with spin. DFT starts from a learned potential's guess (PET-MAD or PET-OMat) where that lies near the starting structure, and from the starting structure too where the guess goes far. A few collinear magnetic orders are tried wherever a moment survives, and the relaxation keeps the starting symmetry unless such an order lowers it. All this is at 0 K, for perfectly ordered crystals, without zero-point energy, spin–orbit coupling, a Hubbard U or long-range dispersion forces.", "caveats": ["Spin–orbit coupling, which is left out, may narrow or close this gap. In our tests on 266 insulators with bismuth, pooled over methods from PBE and r²SCAN to hybrids and G₀W₀, it took 0.45 eV off the gap in the median, and up to 1.7.", "Its PAW files were made for PBE, and in tests two programs' LDA formation energies typically differed by 0.01 eV per atom, and by 0.02 in oxides."]}, "values": {"volume_Å3_per_atom": 25.42, "density_g_per_cm3": 4.62, "formation_energy_eV_per_atom": -0.676, "band_gap_eV": 1.62, "least_direct_gap_eV": 1.67, "magnetic_order": "none"}, "structure": {"cell": {"a": 6.488, "b": 6.632, "c": 17.401, "beta": 108.07}, "sites": [["Rb", "4e", 0.2288, 0.2545, 0.4671], ["Bi", "4e", 0.2643, 0.2207, 0.2216], ["Ge", "4e", 0.2898, 0.7307, 0.8409], ["S", "4e", 0.0832, 0.7603, 0.4191], ["S", "4e", 0.0794, 0.6714, 0.7153], ["S", "4e", 0.4702, 0.5146, 0.1357], ["S", "4e", 0.5041, -0.0014, 0.1443]], "relaxed_in": "LDA", "starting_structure": "a measured one from the Crystallography Open Database", "before_relaxation": {"space_group": "P2_1/c", "cell": {"a": 6.586, "b": 6.856, "c": 17.981, "beta": 109.07}, "sites": [["Rb", "4e", 0.2097, 0.2431, 0.4646], ["Bi", "4e", 0.2653, 0.1829, 0.2193], ["Ge", "4e", 0.2988, 0.7263, 0.8437], ["S", "4e", 0.087, 0.7398, 0.4152], ["S", "4e", 0.0954, 0.6712, 0.719], ["S", "4e", 0.4796, 0.521, 0.1309], ["S", "4e", 0.4964, 0.0103, 0.1426]]}}, "measured": ["Measured at 153 K: a = 6.586 Å, b = 6.856 Å, c = 17.981 Å and β = 109.07° (Yao et al., Inorganic Chemistry, 2002; COD 4319064). The relaxed volume is 7.2% smaller. In the measured cell, the relaxed fractional coordinates put every atom within 0.27 Å of its measured place."], "notes_on_the_results": {"notes": ["Relaxed RbBiGeS₄: space group P2_1/c, 28 atoms in the primitive cell, 25.42 Å³ per atom, 4.62 g/cm³", "Neighbours: Rb has 8 S at 3.22 to 3.51 Å. Bi has 7 S at 2.77 to 3.01 Å. Ge has 4 S at 2.19 to 2.22 Å [GeS₄ tetrahedron, angles 102 to 116°]. S1 has 1 Ge at 2.19 Å, 1 Bi at 2.78 Å (Ge–S–Bi 87°) and 3 Rb (1 at 3.24, 1 at 3.44 and 1 at 3.51 Å). S2 has 1 Ge at 2.22 Å, 2 Bi at 2.85 and 2.86 Å and 1 Rb at 3.22 Å. S3 and S4 have 1 Ge at 2.20 to 2.21 Å, 2 Bi at 2.77 to 3.01 Å and 2 Rb at 3.38 to 3.46 Å. The shortest Bi–Ge distance is 3.41 Å and Rb–Ge 3.80 Å.", "Formation energy: −0.676 eV per atom, from bcc Rb (space group Im-3m), rhombohedral Bi (space group R-3m), Ge (space group Fd-3m) and orthorhombic S₈ (space group Fddd).", "Magnetism: no moments survive from a start with parallel spins.", "Band gap (LDA): 1.62 eV, indirect, from a point near k = (0, 0.2, 0) to the zone-boundary point k = (0.5, 0, 0). The least direct gap is 1.67 eV, at the zone-boundary point k = (0.5, 0, 0). Spin–orbit coupling, which is left out, may narrow or close this gap. In our tests on 266 insulators with bismuth, pooled over methods from PBE and r²SCAN to hybrids and G₀W₀, it took 0.45 eV off the gap in the median, and up to 1.7. Here k is in the reciprocal axes of the conventional cell."]}, "run_times": {"this_calculation": ["LDA single point (28 atoms, 12 k-points, spin-polarised): 27 s on 4 vCPUs (AMD EPYC).", "LDA single point (28 atoms, 60 k-points): 15 s on 16 vCPUs (Intel Xeon).", "LDA relaxation (28 atoms, 12 k-points, 7 steps): 20 s on 16 vCPUs (Intel Xeon).", "LDA single point with band energies, 4 runs (28 atoms, 18 k-points): from 13 s (bands at 20 k-points) to 24 s (bands at 44 k-points) on 16 vCPUs (Intel Xeon), summing to 74 s.", "LDA single point with band energies (28 atoms, 18 k-points, bands at 7 k-points): 13 s on 4 vCPUs (AMD EPYC).", "Together these used 32 vCPU-minutes."]}}